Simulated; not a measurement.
{"formula": "TbPO4", "space_group": "I4_1/amd", "property": "point defect", "of": {"defect": "S on O's site"}, "method": {"name": "HSE06 supercell at one k-point, with the atoms held where r²SCAN left them after a search in PBEsol, and corrected for its size", "program": "VASP 6.6.1, with our DFT code for the band gap and the permittivities, and pydefect 0.10.1 for the correction"}, "notes": ["Charges from +4 to −2 were calculated, in a supercell of 72 atoms whose images lie 9.8 Å apart. There, at one mean-value k-point, away from Γ, VASP relaxed 29 defect structures with PBEsol, and then, with r²SCAN, the best at each charge that the defect held. A relaxation stops, often at its first step in the second functional, once it is predicted to gain under 4 meV more in the first or 8 meV in the second, and that gain is counted. One that runs out of steps may have up to 50 meV left. The size correction (after Kumagai and Oba) uses a static permittivity of 8.1 to 9.1 by axis.", "A real Tb ion may take a hole itself, and turn tetravalent, so a state or level that has holes on other atoms may not be real.", "An electron that might trap itself beside it wasn't sought. Only the nearest neighbours are listed, so longer bonds may be left out.", "The remaining notes are on the crystal's structure and ground state.", "Tb is calculated as trivalent, with its 4f electrons held in the core, so their moment and levels are left out. Its PAW file is pslibrary's, regenerated with an added f projector that was set by agreement with VASP.", "Tb's filled 4f level can really lie above the anions' bands, and narrow the gap greatly.", "The gap in r²SCAN is usually too narrow, unless a real 4f level lies inside it."], "caution": "Some of these results are doubtful; see the notes after them.", "values": {"host_band_gap_eV": 7.88, "stable_charges": [2, 0, -2], "transition_levels": [{"charges": "+2/0", "above_valence_band_eV": 1.61, "below_conduction_band_eV": 6.27}, {"charges": "0/-2", "above_valence_band_eV": 6.26, "below_conduction_band_eV": 1.62}]}, "structure": {"origin_choice": 2, "cell": {"a": 6.925, "c": 6.044}, "sites": [["Tb", "4a", 0, 0.75, 0.125], ["P", "4b", 0, 0.25, 0.375], ["O", "16h", 0, 0.0757, 0.2164]], "relaxed_in": "r²SCAN", "starting_structure": "a measured one from the Crystallography Open Database"}, "ground_state": {"method": "r²SCAN", "program": "our DFT code", "energy_above_hull_meV_per_atom": 0, "magnetic_order_without_4f_moments": "none"}, "notes_on_the_results": {"notes": ["VASP then ran HSE06 on seven of the defect's structures and on the perfect cell, with the atoms held. Those are the states that were stable in r²SCAN or might become so, and the hybrid hasn't tested any other charge. The valence-band top is the perfect cell's highest level, moved by r²SCAN's step from its k-point to the true top, and the gap of 7.9 eV is HSE06's by our DFT code. The 4f electrons of Tb are held in the core, so any band edge, level or trapping that they would bring is left out.", "As the Fermi level rises through the gap, the defect's charge goes from +2 to 0, then −2. (+2/0) lies 1.61 eV above the valence-band top and 6.27 eV below the conduction-band bottom. It takes more than one electron at once (negative U), and there the charge +1 lies 0.20 eV higher. (0/−2) lies 6.26 eV above the valence-band top and 1.62 eV below the conduction-band bottom. It takes more than one electron at once (negative U), and there the charge −1 lies 0.96 eV higher.", "Counting from the valence-band top, the study from r²SCAN's energies, in the same gap, has (+2/0) at 1.54 eV; (0/−2) at 6.23 eV.", "At a charge of 0, it has 1 P at 1.96 Å and 2 Tb at 2.53 to 2.63 Å, where O had 1 P at 1.54 Å and 2 Tb at 2.32 to 2.39 Å, and lies 0.4 Å off the site. At a charge of −2, it has 2 Tb at 2.45 to 2.54 Å, 4 O at 2.80 to 2.98 Å and 1 P at 2.84 Å, where O had 1 P at 1.54 Å, 2 Tb at 2.32 to 2.39 Å and 4 O at 2.41 to 2.97 Å, and lies 0.3 Å off the site, and one P atom has moved 1.3 Å away from the defect's site. At a charge of +2, it has 1 O at 1.70 Å, where O had 1 P at 1.54 Å and 1 Tb at 2.32 Å (of which 1 Tb is now 2.78 Å away and 1 P is now 2.12 Å away), and lies 1.1 Å off the site.", "HSE06 often makes so wide a gap too narrow, by a few tenths of an eV or, in the widest, by over 2 eV, so levels may lie further from one edge or both than is given, and one just inside the true gap may be missed.", "The remaining notes are on the crystal's structure and ground state.", "Only estimates put some other structures of this formula higher, so one may still be lower. They rest partly on a stored DFT result in VASP's r²SCAN, shifted by a fit to the scale of our DFT code's r²SCAN, and partly on a structure that a learned potential relaxed, and DFT didn't."], "on_the_method": {"known_error": "This sort of defect wasn't checked systematically, but donors' levels deeper than 0.1 eV were 0.3 eV from measured ones on average, and anion vacancies' 0.5 eV."}}, "run_times": {"this_property": ["Our DFT code, r²SCAN single point (12 atoms, 4×4×4 k-mesh): 8 s on 4 vCPUs (Intel Xeon).", "Our DFT code, HSE06 single point with band energies (12 atoms, 32 k-points, bands at 2 k-points): 18 s on 16 vCPUs (Intel Xeon).", "Our DFT code, r²SCAN single point with band energies (12 atoms, 5×5×5 k-mesh, bands at 4 k-points): 9 s on 4 vCPUs (Intel Xeon).", "Our DFT code, r²SCAN DFPT Γ-point phonons, permittivity and Born charges with their ground state (12 atoms, 4×4×4 k-mesh): 43 s on 16 vCPUs (AMD EPYC).", "pydefect, finite-size charge corrections, 36 runs: 2 to 4 s each on 4 vCPUs, summing to 88 s.", "Its runs, timed or not, include those on the perfect crystal, and the semilocal search for the defect's structures."]}}